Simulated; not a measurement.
{"formula": "K2CeSc2S6", "space_group": "C2/m", "property": "electric field gradients and quadrupole couplings", "method": {"name": "r²SCAN+rVV10", "program": "dft", "known_error": "In our tests on 74 crystals, 83 quadrupole couplings of various elements lay typically 10% from the measured ones, and within 25% four times in five, though small ones can be far off."}, "notes": ["The gradients are for atoms at rest. Vzz is the tensor's principal value of largest size. A coupling is the size of eQVzz/h, for the isotope's tabulated quadrupole moment Q (Stone, IAEA, INDC(NDS)-0833, 2021). A site's number counts its element's sites in the structure's order.", "Spin–orbit coupling is left out, which can move the gradients at and beside Ce. In our tests it moved some heavy elements' by next to nothing, and Bi's in Bi₂Se₃ by over half.", "The remaining notes are on the crystal's structure and ground state.", "r²SCAN leaves the 4f electron of trivalent Ce at the Fermi level, which can make an insulator a metal. A partly filled 4f shell has several states in r²SCAN, and a calculation can end in one that is up to 0.1 eV per atom above the lowest.", "The gap in r²SCAN+rVV10 is typically 20 to 30% too narrow, by our tests."], "caution": "Some of these results are doubtful; see the notes after them.", "structure": {"cell": {"a": 6.645, "b": 11.596, "c": 7.7, "beta": 106.63}, "sites": [["K", "4g", 0, 0.1652, 0], ["Ce", "2c", 0, 0, 0.5], ["Sc", "4h", 0, 0.3333, 0.5], ["S", "4i", 0.2818, 0, 0.3061], ["S", "8j", 0.2356, 0.1733, 0.693]], "relaxed_in": "r²SCAN+rVV10", "starting_structure": "a calculated one from the Alexandria database"}, "values": {"sites": {"K": {"Vzz_1e21_V_per_m2": -2.05, "asymmetry": 0.03, "isotope": "39K", "quadrupole_coupling_size_MHz": 2.99, "highest_NQR_line_MHz": 1.5}, "Ce": {"Vzz_1e21_V_per_m2": 8.07, "asymmetry": 0.01}, "Sc": {"Vzz_1e21_V_per_m2": 0.48, "asymmetry": 0.28, "Vzz_axis": "at 60° to its shortest bond (to S)", "isotope": "45Sc", "quadrupole_coupling_size_MHz": 2.56, "highest_NQR_line_MHz": 0.544}, "S1": {"Vzz_1e21_V_per_m2": -1.15, "asymmetry": 0.63, "isotope": "33S", "quadrupole_coupling_size_MHz": 1.94, "highest_NQR_line_MHz": 1.03}, "S2": {"Vzz_1e21_V_per_m2": -0.95, "asymmetry": 0.98, "isotope": "33S", "quadrupole_coupling_size_MHz": 1.6, "highest_NQR_line_MHz": 0.92}}}, "ground_state": {"method": "r²SCAN+rVV10", "program": "dft", "energy_above_hull_meV_per_atom": 33, "magnetic_order": "none"}, "notes_on_the_results": {"notes": ["Where the asymmetry is near 1, Vzz's sign and axis say little.", "The remaining notes are on the crystal's structure and ground state.", "Its Ce comes out tetravalent, with no moment, which is doubtful in a compound without N, O, F or Cl: in our tests Ce was trivalent in all 30 such compounds that had a gap and a measured structure, though most of their formulas ask for that. So the real crystal, if it exists, may have moments on Ce, and then a narrower gap or none, whatever the method's usual error."]}, "run_times": {"this_property": ["r²SCAN+rVV10 single point with electric field gradients (11 atoms, 180 k-points): 15 s on 16 vCPUs (Intel Xeon)."]}}